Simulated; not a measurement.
{"formula": "Hf2Co", "space_group": "C2/m", "property": "electric field gradients and quadrupole couplings", "method": {"name": "r²SCAN", "program": "dft", "known_error": "In our tests on 74 crystals, 83 quadrupole couplings of various elements lay typically 10% from the measured ones, and within 25% four times in five, though small ones can be far off."}, "notes": ["The gradients are for atoms at rest. Vzz is the tensor's principal value of largest size. A coupling is the size of eQVzz/h, for the isotope's tabulated quadrupole moment Q (Stone, IAEA, INDC(NDS)-0833, 2021). A site's number counts its element's sites in the structure's order.", "Spin–orbit coupling is left out, which can move the gradients at and beside Hf. In our tests it moved some heavy elements' by next to nothing, and Bi's in Bi₂Se₃ by over half.", "The remaining notes are on the crystal's structure and ground state.", "r²SCAN puts the magnetic metals Cr, Fe and Co too low in energy beside many of their compounds, so one that has been made can seem unstable, most of all where that element is among its competing phases."], "caution": "Some of these results are doubtful; see the notes after them.", "structure": {"cell": {"a": 11.076, "b": 3.29, "c": 7.285, "beta": 125.49}, "sites": [["Hf", "4i", 0.0934, 0, 0.3812], ["Hf", "4i", 0.3378, 0, 0.9284], ["Co", "4i", 0.365, 0, 0.3169]], "relaxed_in": "r²SCAN", "starting_structure": "a calculated one from the Alexandria database"}, "values": {"sites": {"Hf1": {"Vzz_1e21_V_per_m2": -11.5, "asymmetry": 0.72, "isotope": "177Hf", "quadrupole_coupling_size_MHz": 940, "highest_NQR_line_MHz": 190}, "Hf2": {"Vzz_1e21_V_per_m2": -4.0, "asymmetry": 0.82, "isotope": "177Hf", "quadrupole_coupling_size_MHz": 326, "highest_NQR_line_MHz": 64.9}, "Co": {"Vzz_1e21_V_per_m2": -4.7, "asymmetry": 0.4, "Vzz_axis": "at 53° to its shortest bond (to Hf)", "isotope": "59Co", "quadrupole_coupling_size_MHz": 47.8, "highest_NQR_line_MHz": 10.1}}}, "ground_state": {"method": "r²SCAN", "program": "dft", "energy_above_hull_meV_per_atom": 86, "magnetic_order": "none"}, "notes_on_the_results": {"notes": ["By Löwdin's projections, Co's d orbitals hold 7.94 electrons, and dxy + dx²−y² − (dxz + dyz)/2 − dz² is +0.03, with z along the axis of Vzz. These counts move charge from anions to cations, so they compare only between sites with like neighbours, and to about 0.03 electron. A positive imbalance makes Vzz more positive, but uneven p orbitals, which aren't counted, often outweigh it.", "At Hf1 and Hf2, a coarser mesh of k-points may change the gradient by up to a quarter, or by 0.04 × 10²¹ V/m² where it is small.", "Where the asymmetry is near 1, Vzz's sign and axis say little.", "The remaining notes are on the crystal's structure and ground state.", "Another structure of this formula, one built by analogy in space group I4/mcm, lies 15 meV per atom below the crystal."]}, "run_times": {"this_property": ["r²SCAN single point with electric field gradients, 2 runs (6 atoms): 28 s (3,993 k-points) and 43 s (1,728 k-points) on 16 vCPUs.", "r²SCAN single point (6 atoms, 800 k-points): 30 s on 4 vCPUs (AMD EPYC).", "Together these used 21 vCPU-minutes."]}}